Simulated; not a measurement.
{"formula": "La3Ru2Cu2Ge4", "space_group": "Immm", "property": "Bader charges", "method": {"name": "r²SCAN, with Bader's analysis of the density", "program": "our DFT code", "known_error": "In our tests on over 100 crystals, our DFT code's and VASP's mean charges of an element differed by 0.01 e in the median, and by about 0.3 e at most, in perchlorates, where our DFT code's match a calculation with all the electrons."}, "notes": ["Sites are numbered by element in the order of the structure's list, and are given only where an element's atoms differ by 0.05 e or more.", "A Bader charge is not an oxidation state: in a salt it's usually smaller, and in an alloy it also counts how the atoms share the space.", "Our own script averages the atoms' charges, and gives any maximum of the density on a bond between two like atoms of a non-metal or metalloid to those atoms.", "Electrons between the atoms, as in an electride, count as an atom's unless the density has a maximum there."], "values": {"mean_charges_e": {"La": 1.54, "Ru": -0.63, "Cu": -0.49, "Ge": -0.6}, "charges_of_unlike_sites_e": {"Ge1": -0.93, "Ge2": -0.26}, "mean_basin_volumes_Å3": {"La": 22.3, "Ru": 18.6, "Cu": 18.9, "Ge": 20.9}}, "structure": {"cell": {"a": 4.284, "b": 4.348, "c": 24.224}, "sites": [["La", "2a", 0, 0, 0], ["La", "4j", 0.5, 0, 0.1523], ["Ru", "4i", 0, 0, 0.2487], ["Cu", "4j", 0.5, 0, 0.4022], ["Ge", "4i", 0, 0, 0.4476], ["Ge", "4j", 0.5, 0, 0.2998]], "relaxed_in": "r²SCAN", "starting_structure": "a calculated one from the Open Quantum Materials Database"}, "ground_state": {"method": "r²SCAN", "program": "our DFT code", "energy_above_hull_meV_per_atom": 14, "magnetic_order": "none"}, "run_times": {"this_property": ["Our DFT code, r²SCAN single point with Bader charges (11 atoms, 400 k-points): 65 s on 4 vCPUs (AMD EPYC)."]}}